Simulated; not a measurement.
{"formula": "PrNiP", "space_group": "P6_3/mmc", "property": "plasma frequency and Fermi velocity", "method": {"name": "r²SCAN", "program": "Our DFT code and BoltzTraP2 26.3.1", "known_error": "In our tests on 28 metals, its plasma frequencies missed the measured ones by 13% in the median and were mostly too high, most of all in the magnets Fe and FeSn, at 1.7 and 2.6 times the measured."}, "notes": ["BoltzTraP2 interpolated the bands from 224 irreducible k-points. The sums over the Fermi surface are at 300 K, without spin–orbit coupling. The plasma frequency is Drude's, unscreened. All electrons are taken to have one mean free path λ, which isn't calculated. Correlations that make electrons heavier are left out.", "The remaining notes are on the crystal's structure and ground state.", "Pr is calculated as trivalent, with its 4f electrons held in the core, so their moment and levels are left out. Its PAW file is pslibrary's, regenerated with an added f projector that was set by agreement with VASP."], "values": {"plasma_frequency_eV": 3.01, "rms_fermi_velocity_1e5_m_per_s": 3.09, "resistivity_times_mean_free_path_1e-16_ohm_m2": 18.1, "lowest_plasma_frequency_eV": 1.85, "highest_plasma_frequency_eV": 3.45, "resistivity_times_mean_free_path_along_best_axis_1e-16_ohm_m2": 14.3, "resistivity_times_mean_free_path_along_worst_axis_1e-16_ohm_m2": 38.9}, "structure": {"cell": {"a": 3.963, "c": 16.455}, "sites": [["Pr", "2a", 0, 0, 0], ["Pr", "2b", 0, 0, 0.25], ["Ni", "4f", "1/3", "2/3", 0.124], ["P", "4f", "1/3", "2/3", 0.6254]], "relaxed_in": "r²SCAN", "starting_structure": "a calculated one from the Materials Project"}, "ground_state": {"method": "r²SCAN", "program": "our DFT code", "energy_above_hull_meV_per_atom": 11, "magnetic_order_without_4f_moments": "none"}, "notes_on_the_results": {"notes": ["The plasma frequency is 3.45 eV in the ab plane and 1.85 along c, with a root mean square of 3.01. On their own k-mesh, these sums have 0.68 states per eV and atom at the Fermi level.", "The resistivity times λ is 14.3 × 10⁻¹⁶ Ω m² in the ab plane and 38.9 along c, with a harmonic mean of 18.1.", "The remaining notes are on the crystal's structure and ground state.", "The crystal lies 11 meV per atom above another structure of this formula, in space group P6_3/mmc too but with its atoms arranged differently."]}, "run_times": {"this_property": ["Our DFT code, r²SCAN single point with band energies (12 atoms, 300 k-points, bands at 38 k-points): 18 s on 4 vCPUs (AMD EPYC).", "Our DFT code, r²SCAN single point with band energies, 4 runs (12 atoms, 300 k-points): from 10 s (bands at 99 k-points) to 24 s (bands at 320 k-points) on 16 vCPUs, summing to 75 s.", "BoltzTraP2, band interpolation and Boltzmann transport, 3 runs (12 atoms, 12 bands): from 3 s (38 irreducible k-points) to 6 s (224 irreducible k-points) on 4 vCPUs (AMD EPYC), summing to 14 s.", "Together these used 22 vCPU-minutes."]}}